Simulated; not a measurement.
{"formula": "Mg14MnZn", "space_group": "P-6m2", "property": "Bader charges", "method": {"name": "r²SCAN, with Bader's analysis of the density", "program": "our DFT code", "known_error": "In our tests on over 100 crystals, our DFT code's and VASP's mean charges of an element differed by 0.01 e in the median, and by about 0.3 e at most, in perchlorates, where our DFT code's match a calculation with all the electrons."}, "notes": ["Sites are numbered by element in the order of the structure's list, and are given only where an element's atoms differ by 0.05 e or more.", "A Bader charge is not an oxidation state: in a salt it's usually smaller, and in an alloy it also counts how the atoms share the space.", "Our own script averages the atoms' charges, and gives any maximum of the density on a bond between two like atoms of a non-metal or metalloid to those atoms.", "Electrons between the atoms, as in an electride, count as an atom's unless the density has a maximum there.", "The remaining notes are on the crystal's structure and ground state.", "r²SCAN can give a metal moments that are too large, or that the real one lacks, and can choose the wrong order."], "values": {"mean_charges_e": {"Mg": 0.6, "Mn": -4.14, "Zn": -2.49}, "charges_of_unlike_sites_e": {"Mg1": -1.84, "Mg2": 1.02, "Mg3": 0.92, "Mg4": 1.03}, "mean_basin_volumes_Å3": {"Mg": 15.9, "Mn": 59.5, "Zn": 42.3}, "electrons_outside_the_atoms_per_formula_unit": 1.71}, "structure": {"cell": {"a": 6.262, "c": 10.035}, "sites": [["Mg", "2g", 0, 0, 0.2486], ["Mg", "3j", 0.8323, 0.1677, 0], ["Mg", "3k", 0.8343, 0.1657, 0.5], ["Mg", "6n", 0.4958, 0.5042, 0.251], ["Mn", "1c", "1/3", "2/3", 0], ["Zn", "1d", "1/3", "2/3", 0.5]], "relaxed_in": "r²SCAN", "starting_structure": "a calculated one from the Alexandria database"}, "ground_state": {"method": "r²SCAN", "program": "our DFT code", "energy_above_hull_meV_per_atom": 42, "magnetic_order": "ferromagnetic"}, "notes_on_the_results": {"notes": ["The density has maxima away from the nuclei, whose 1.71 electrons per formula unit belong to no atom.", "The basins leave out 5% of the cell, where the density is under 0.001 electrons per bohr³ or belongs to no atom."]}, "run_times": {"this_property": ["Our DFT code, r²SCAN single point with Bader charges (16 atoms, 968 k-points, spin-polarised): 71 s on 16 vCPUs (AMD EPYC)."]}}